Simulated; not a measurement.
{"formula": "LiSnAsF6", "space_group": "P3", "property": "relaxed structure and formation energy", "method": {"name": "r²SCAN+rVV10", "program": "dft", "known_error": "On layered crystals in our tests, it missed measured formation enthalpies by 0.08 eV per atom and volumes by 1.9% on average; but in 131 F-rich crystals, r²SCAN+rVV10, mostly without a U, made every volume smaller than the measured one, by 6% on average. Its competing phases and elements may have used any of our builds. Put on one zero, their energies agreed within 0.13 meV per atom in nine of ten, but about one magnetic run in fifty ended in another state."}, "notes": ["The values with spin–orbit coupling rest on a further run, with no atom moved. All the others leave it out.", "The hull is built from a list of measured and predicted phases of these elements, in the same method. Most of those were relaxed by a learned potential and then loosely by DFT, which in a few left the potential's cell as it was.", "A label such as F1 counts that element's sites, in the structure's order.", "Our list of phases has no other structure of this formula, so none was compared.", "The gap of a halide in r²SCAN+rVV10 is typically 25 to 35% too narrow, by our tests."], "values": {"formation_energy_eV_per_atom": -2.511, "energy_above_hull_meV_per_atom": 106, "cohesive_energy_eV_per_atom": 4.01, "band_gap_eV": 4.36, "gap_is_direct": false, "least_direct_gap_eV": 4.51, "density_g_per_cm3": 3.93, "volume_Å3_per_atom": 14.76, "magnetic_order": "none", "formation_energy_with_spin_orbit_eV_per_atom": -2.507, "band_gap_with_spin_orbit_eV": 4.34, "least_direct_gap_with_spin_orbit_eV": 4.49, "dimensions_of_bonding": 2, "is_polar": true, "nearest_neighbours_Å": {"As–F": 1.77, "Li–F": 1.89, "Sn–F": 2.08}, "neighbours": {"Li": "6 F (3 at 1.89 and 3 at 2.26 Å) [LiF₆ octahedron, uneven bonds, angles 78 to 105°]", "Sn": "3 F at 2.08 Å [SnF₃ trigonal pyramid]", "As": "3 F at 1.77 Å [AsF₃ trigonal pyramid]", "F1": "1 Li at 1.89 Å and 1 Sn at 2.08 Å", "F2": "1 As at 1.77 Å and 1 Li at 2.26 Å"}, "shortest_distances_of_other_pairs_Å": {"Li–Sn": 3.84}, "lowest_mixture_of_other_formulas": [{"formula": "Li2SnF6", "space_group": "P-31m", "share_of_atoms": 0.5, "formation_energy_eV_per_atom": -3.033, "structure_is_from": "the Materials Project"}, {"formula": "AsF3", "space_group": "Pna2_1", "share_of_atoms": 0.247, "formation_energy_eV_per_atom": -2.296, "structure_is_from": "the Materials Project"}, {"formula": "Sn3F8", "space_group": "P2_1/c", "share_of_atoms": 0.204, "formation_energy_eV_per_atom": -2.616, "structure_is_from": "the Materials Project"}, {"formula": "As", "share_of_atoms": 0.049}], "energy_above_that_mixture_meV_per_atom": 106}, "structure": {"cell": {"a": 5.619, "c": 4.859}, "sites": [["Li", "1a", 0, 0, 0], ["Sn", "1b", "1/3", "2/3", 0.4229], ["As", "1c", "2/3", "1/3", 0.9331], ["F", "3d", 0.0968, 0.7514, 0.1548], ["F", "3d", 0.3716, 0.1482, 0.7232]], "relaxed_in": "r²SCAN+rVV10", "before_relaxation": {"source": "a calculated one from the Alexandria database", "space_group": "P3", "cell": {"a": 5.667, "c": 5.251}, "sites": [["Li", "1a", 0, 0, 0], ["Sn", "1b", "1/3", "2/3", 0.4104], ["As", "1c", "2/3", "1/3", 0.9468], ["F", "3d", 0.0674, 0.724, 0.1624], ["F", "3d", 0.3693, 0.122, 0.7484]]}}, "notes_on_the_results": {"notes": ["DFT reaches this structure both by itself and after a learned potential has taken the relaxation's first steps. No distortion of lower symmetry was looked for, except any that an order of spins or orbitals brings, so the crystal may be unstable against one.", "Through its 6 F, Li shares corners with 3 Sn and 3 As. Through its 3 F, Sn shares corners with 3 Li. Through its 3 F, As shares corners with 3 Li.", "The strongest bonds, judged by their lengths, form layers, and the shortest contact between those is Sn–F at 2.99 Å.", "The formation energy is relative to bcc Li, grey Sn, grey As and F₂ molecules.", "No moments survive from a start with parallel spins.", "The band gap is indirect, from a point near k = (0.33, 0.33, 0.33) to a point near k = (0.67, −0.33, 0.03). The least direct gap lies at a point near k = (0.33, 0.33, 0.01). Here k is in the reciprocal axes of the conventional cell."]}, "run_times": {"relaxation_and_ground_state": ["The learned potential PET-MAD, first guess at the structure, which DFT may not use (9 atoms): 9 s on 4 vCPUs (AMD EPYC).", "r²SCAN+rVV10 single point, 3 runs (9 atoms): from 8 s (4×4×4 k-mesh) to 18 s (80 k-points, spin-polarised) on 4 vCPUs (Intel Xeon), summing to 41 s.", "r²SCAN+rVV10 relaxation, 4 runs (9 atoms): from 7 s (4×4×4 k-mesh, 2 steps) to 41 s (4×4×4 k-mesh, 13 steps) on 4 vCPUs (Intel Xeon), summing to 86 s.", "r²SCAN+rVV10 relaxation (9 atoms, 324 k-points, 2 steps): 9 s on 16 vCPUs (Intel Xeon).", "r²SCAN+rVV10 single point with band energies, 2 runs (9 atoms, 80 k-points): 8 s (bands at 24 k-points) and 25 s (bands at 106 k-points) on 4 vCPUs (Intel Xeon).", "r²SCAN+rVV10+SOC single point with band energies (9 atoms, 4×4×4 k-mesh, bands at 13 k-points): 4 s on 16 vCPUs (AMD EPYC).", "Together these used 15 vCPU-minutes."]}}